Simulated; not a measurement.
{"what": "The least recoil energy that knocks F off a surface, as in sputtering and in the ion step of plasma atomic layer etching", "surface": "Si₀.₅Ge₀.₅(100)-(2×1), with one H on each dimer atom, then modified (H replaced by F: 6 in the cell, or 4.9 per nm²)", "kick": "It's given to the F atom, along the outward normal.", "series": "Other records change the material, its ending, the modifier, its coverage, the kicked atoms or the angle.", "method": "Born–Oppenheimer molecular dynamics in plane-wave PAW DFT, with r²SCAN in VASP, a cutoff of 400 eV and no dipole correction. It has a shifted 2×2 mesh, Gaussian smearing of 0.08 eV, whose free energy it follows, and the PAW files F, Ge, H and Si.", "search": "The kicked atoms are given one common velocity, and the rest start still, at 0 K. Velocity Verlet moves them on VASP's forces, with no thermostat and a time step that keeps each move under about 0.1 Å. As bonds stretch, the electrons are solved again from spin-polarised starts, and a lower state is taken. A trial near the threshold then goes back to about where that state became the lower. The energy that it still gains is added to the outward motion of the kicked atoms and their ligands. A trial ends once the leading atom has turned back, or has come clear, with whatever it carries, by 2.5 Å more than the covalent radii's sum and at least 4 Å, or by 0.8 Å less once it's over the whole slab and pulled by under 0.2 eV/Å. One that does neither in 1.6 ps or 700 steps, or that nears the slab's next image, counts as not leaving. One that is clear counts as leaving if it has energy to spare. That is its kinetic energy along the normal, less the binding that remains and the numerical drift of the total energy, of which a hot molecule, or one with atoms that weren't kicked, is charged only its rise's share. The binding comes from the slab and the fragment calculated apart, each neutral and as it stands. Kicks are tried until one that takes it off and one that doesn't lie within 6%. That assumes that a stronger kick never does less, which can fail where the atom runs into others or can take them with it. Where that seemed likely, a weaker kick was tried too.", "limits": "This is one site and one direction, and counts only the first flight. What leaves is taken to be neutral, and the electrons stay in their lowest state that was found. Their total spin is free to change, which a real flight may be too quick for, and would then cost more. There are no vibrations, which would spread the threshold, and no spin–orbit coupling, which would lower it for a heavy open-shell atom. It isn't the ion energy at which sputtering begins, since an ion passes on only part of its energy, and that has to be turned outwards.", "check_against_measurements": "Three thresholds in r²SCAN were checked against electron-beam damage. A threshold's largest part is the energy to free an atom, which was checked by 24 elements' cohesive energies, without zero-point or spin–orbit terms. In r²SCAN those are a mean of 0.36 eV (6%) off, and the differences between elements 0.51 eV (25%), of which 94% have the right sign. The three thresholds meet the marks that were set beforehand, and those differences miss theirs, of 20%. Neither check has a surface of this sort, so it's unchecked.", "slab": "F₆Ge₂₈H₁₈Si₂₈, over 122 Å². The slab was cut from the bulk crystal, with 7 atomic layers and an H-capped back. The lowest 2 layers and their H are held. Of the surface before its modification: The alloy is one random arrangement, with each layer half Ge and every dimer Si–Ge, whereas Ge gathers at a real face. The modified layer is the lowest, in r²SCAN+rVV10 in our DFT code, of those that learned potentials proposed after 7,932 trial structures. A plasma leaves a layer that is less ordered, and often thicker. Its lattice is r²SCAN+rVV10's, from our DFT code. Its free atoms were relaxed in r²SCAN in VASP, to a largest force of 0.04 eV/Å.", "threshold_in_r²SCAN": {"eV": 5.1, "between_eV": [4.964, 5.167], "found": "where the spare energy vanishes, by interpolation", "the_F_leaves_just_above_it_as": "F₃Si"}, "the_kicked_atoms": {"about": "In r²SCAN, before the kick. Bonds are judged by distance, up to 1.25 times the covalent radii's sum, but none is counted between a compound's cations, and only one for an H on a non-metal. Bader's charges scatter by about 0.1 e between like atoms, and divide a bond between the host's own atoms unreliably.", "kicked_mass_Da": 19.0, "depth_of_the_F_under_the_highest_atom_Å": 0.0, "bonds_to_the_rest_Å": {"F–Si": [1.58]}, "Bader_charges_e": {"the_kicked_F": -0.84, "mean_of_the_atoms_that_hold_it": {"Si": 2.49}}, "the_slab's_gap_on_these_k_points_eV": 0.64}, "frozen_removal_energy": {"about": "The energy to take the kicked atoms far away with every atom frozen, theirs and the slab's, as single points on the r²SCAN structure. The slab and the free atoms are each neutral, and each the lowest that a few starting spins led to. The other methods start from r²SCAN's electronic states, and only rVV10 has long-range dispersion. Nothing relaxes, so it's more than a desorption energy.", "eV": {"r²SCAN": 6.71, "r²SCAN+rVV10": 6.74, "PBEsol": 7.0, "RPBE": 6.38, "HSE06": 6.58}, "the_methods": "agree that it costs energy", "spread_eV": 0.62, "spread_%_of_r²SCAN's": 9.2, "moments_in_r²SCAN_μB": {"free F": 1, "the slab that is left": 1.0}}, "trials_in_r²SCAN": [{"kick_eV": 4.219, "outcome": "the F turned back", "after_fs": 121, "steps_calculated": 81, "highest_rise_Å": 1.87, "gained_by_changes_of_spin_state_eV": 0.01, "drift_of_the_total_energy_%_of_the_kick": 4.4}, {"kick_eV": 4.581, "outcome": "the F turned back", "after_fs": 125, "steps_calculated": 88, "highest_rise_Å": 2.0, "gained_by_changes_of_spin_state_eV": 0.03, "drift_of_the_total_energy_%_of_the_kick": 4.0}, {"kick_eV": 4.964, "outcome": "F₃Si comes clear, but would fall back", "after_fs": 287, "steps_calculated": 192, "highest_rise_Å": 2.58, "binding_that_remains_eV": 0.14, "spare_eV": -0.17, "drift_of_the_total_energy_%_of_the_kick": 6.6}, {"kick_eV": 5.167, "outcome": "F₃Si leaves", "after_fs": 239, "steps_calculated": 162, "highest_rise_Å": 2.54, "binding_that_remains_eV": 0.05, "spare_eV": 0.08, "drift_of_the_total_energy_%_of_the_kick": 3.0}, {"kick_eV": 5.379, "outcome": "F₃Si leaves", "after_fs": 235, "steps_calculated": 162, "highest_rise_Å": 2.41, "kinetic_energy_along_the_normal_eV": 0.24, "binding_that_remains_eV": 0.06, "gained_by_changes_of_spin_state_eV": 0.01, "drift_of_the_total_energy_%_of_the_kick": 3.3}, {"kick_eV": 6.317, "outcome": "F₃Si leaves", "after_fs": 152, "steps_calculated": 103, "highest_rise_Å": 2.28, "kinetic_energy_along_the_normal_eV": 0.57, "binding_that_remains_eV": 0.05, "spare_eV": 0.47, "gained_by_changes_of_spin_state_eV": 0.01, "drift_of_the_total_energy_%_of_the_kick": 3.4}, {"kick_eV": 7.826, "outcome": "F₃Si leaves", "after_fs": 91, "steps_calculated": 66, "highest_rise_Å": 2.5, "kinetic_energy_along_the_normal_eV": 1.01, "binding_that_remains_eV": 0.12, "spare_eV": 0.82, "drift_of_the_total_energy_%_of_the_kick": 2.2}, {"kick_eV": 8.71, "outcome": "F₃Si leaves", "after_fs": 88, "steps_calculated": 63, "highest_rise_Å": 3.06, "kinetic_energy_along_the_normal_eV": 1.17, "binding_that_remains_eV": 0.1, "spare_eV": 0.99, "gained_by_changes_of_spin_state_eV": 0.03, "drift_of_the_total_energy_%_of_the_kick": 1.7}, {"kick_eV": 9.189, "outcome": "F₃Si leaves, and is so stretched that it may come apart", "after_fs": 96, "steps_calculated": 83, "highest_rise_Å": 4.03, "kinetic_energy_along_the_normal_eV": 1.29, "binding_that_remains_eV": 0.45, "spare_eV": 0.8, "gained_by_changes_of_spin_state_eV": 0.03, "drift_of_the_total_energy_%_of_the_kick": 1.0}, {"kick_eV": 9.694, "outcome": "F leaves", "after_fs": 84, "steps_calculated": 68, "highest_rise_Å": 4.45, "kinetic_energy_along_the_normal_eV": 1.13, "binding_that_remains_eV": 0.64, "spare_eV": 0.47, "gained_by_changes_of_spin_state_eV": 0.03, "drift_of_the_total_energy_%_of_the_kick": 0.3}], "the_slowest_flight_that_left": {"about": "In r²SCAN, after the kick of 5.167 eV. The rise, the kinetic energy and the pull are along the normal, for the centre of mass of the kicked atoms with any ligands that hung on them, less any that have broken away. Their moment is that within the PAW spheres, which hold only part of it.", "columns": ["fs", "rise_Å", "kinetic_energy_eV", "the_cell's_potential_energy_eV", "pull_back_eV_per_Å", "moment_μB"], "rows": [[7.72, 0.53, 3.97, 1.08, 3.69, 0.0], [16.59, 1.02, 2.02, 2.27, 4.2, 0.0], [48.09, 1.52, 0.31, 3.23, -8.57, 0.03], [67.59, 2.02, 3.4, 3.89, 0.06], [193.59, 2.5, 0.0, 3.97, 2.61, 0.08]], "hardest_pull_eV_per_Å": 4.45, "at_a_rise_of_Å": 1.41, "as_F₃Si_comes_clear": {"angle_from_the_normal_deg": 35, "kinetic_energy_of_its_sideways_motion_eV": 0.08, "kinetic_energy_of_its_rotation_and_vibration_eV": 1.35, "kinetic_energy_of_the_slab_eV": 0.17, "largest_move_of_an_atom_of_the_slab_Å": 0.19}}, "least_energy_of_a_particle_that_could_give_the_kick": {"about": "By the kinematics of one elastic head-on collision, from the r²SCAN threshold. They hold only for one direct hit from behind the atom, as by an electron that has crossed a thin foil, and aren't thresholds for a plasma's ions.", "an_ion_eV": {"He": 8.88, "Ne": 5.11, "Ar": 5.84, "Kr": 8.47, "Xe": 11.6}, "an_electron_keV": 42.4}, "tests_of_the_method": {"The frozen removal energy in r²SCAN on a Γ-centred 3×3 mesh": {"eV": 6.71, "difference_eV": 0.0, "difference_%": 0.0}, "The frozen removal energy in r²SCAN with harder or semicore PAW files at 600 eV": {"eV": 6.73, "difference_eV": 0.02, "difference_%": 0.3}}, "structure": {"about": "In Å, with atoms counted from 0.", "cell": [[11.067, 0.0, 0.0], [0.0, 11.067, 0.0], [0.0, 0.0, 26.1]], "symbols": ["Si", "Si", "Ge", "Si", "Ge", "Si", "Ge", "Ge", "Ge", "Si", "Ge", "Si", "Si", "Si", "Ge", "Ge", "H", "H", "H", "H", "H", "H", "H", "H", "H", "H", "H", "H", "H", "H", "H", "H", "Si", "Ge", "Ge", "Si", "Ge", "Si", "Si", "Ge", "Si", "Ge", "Si", "Ge", "Si", "Ge", "Ge", "Si", "Ge", "Si", "Si", "Ge", "Si", "Ge", "Ge", "Si", "Si", "Si", "Ge", "Ge", "Si", "Si", "Ge", "Si", "Ge", "Ge", "Si", "H", "F", "F", "Si", "Ge", "Ge", "Si", "Ge", "H", "F", "F", "F", "F"], "positions": [[8.3, 5.533, 2.959], [0.0, 8.3, 2.959], [8.3, 0.0, 2.959], [0.0, 2.767, 2.959], [2.767, 5.533, 2.959], [5.533, 8.3, 2.959], [2.767, 0.0, 2.959], [5.533, 2.767, 2.959], [9.683, 4.15, 4.343], [1.383, 6.917, 4.343], [9.683, 9.683, 4.343], [1.383, 1.383, 4.343], [4.15, 4.15, 4.343], [6.917, 6.917, 4.343], [4.15, 9.683, 4.343], [6.917, 1.383, 4.343], [7.483, 4.721, 2.046], [9.133, 6.326, 2.044], [0.831, 9.102, 2.049], [10.237, 7.505, 2.044], [7.467, 10.225, 2.018], [9.121, 0.841, 2.006], [10.257, 1.954, 2.036], [0.807, 3.582, 2.037], [3.584, 6.371, 2.0], [1.93, 4.685, 2.029], [6.342, 9.119, 2.042], [4.724, 7.488, 2.036], [1.928, 10.234, 2.017], [3.598, 0.842, 2.015], [6.372, 3.599, 2.017], [4.704, 1.916, 2.021], [0.046, 5.542, 5.712], [2.773, 8.255, 5.745], [11.052, 0.049, 5.757], [2.721, 2.808, 5.693], [5.568, 5.502, 5.715], [8.261, 8.301, 5.709], [5.536, 11.046, 5.722], [8.334, 2.739, 5.794], [1.368, 4.176, 7.129], [4.212, 6.882, 7.198], [1.383, 9.685, 7.023], [4.096, 1.358, 7.026], [6.952, 4.15, 7.107], [9.68, 6.92, 7.049], [6.879, 9.668, 7.177], [9.7, 1.4, 7.238], [2.754, 5.531, 8.63], [5.542, 8.26, 8.66], [2.711, 10.987, 8.386], [5.524, 2.75, 8.401], [8.29, 5.562, 8.418], [11.073, 8.388, 8.469], [8.3, 11.057, 8.64], [0.029, 2.813, 8.533], [7.054, 6.886, 9.924], [3.879, 9.523, 9.825], [6.764, 1.374, 9.986], [-0.469, 6.509, 10.781], [9.653, 9.601, 9.986], [6.077, 5.098, 11.138], [8.668, 7.944, 11.497], [4.816, 0.303, 11.112], [7.77, 3.324, 11.213], [1.772, 7.388, 9.982], [0.032, 11.06, 11.103], [5.714, 5.472, 12.533], [1.005, 10.233, 12.083], [5.212, -0.048, 12.635], [13.436, 2.819, 13.23], [4.229, 4.084, 9.972], [9.698, 4.27, 9.903], [1.41, 1.332, 9.757], [3.197, 2.159, 11.127], [8.162, 2.985, 12.663], [-0.809, 12.054, 12.053], [12.798, 1.65, 14.084], [14.561, 3.496, 14.118], [12.296, 3.915, 13.043]], "held_atoms": [0, 1, 2, 3, 4, 5, 6, 7, 8, 9, 10, 11, 12, 13, 14, 15, 16, 17, 18, 19, 20, 21, 22, 23, 24, 25, 26, 27, 28, 29, 30, 31], "kicked_atoms": [78], "direction_of_the_kick": [0, 0, 1], "moves_of_over_0.2_Å_by_the_end_of_the_trial_at_5.167_eV": {"Si 70": [-0.48, -0.82, 2.45], "F 77": [-0.14, 0.44, 0.13], "F 78": [-3.04, -1.06, 2.42], "F 79": [1.7, -0.9, 3.41]}}, "run_times": ["r²SCAN relaxation in VASP (80 atoms): 1,221 s on 32 vCPUs (AMD EPYC).", "single point in VASP (r²SCAN), 14 runs (76 to 80 atoms): 83 to 682 s each on 32 vCPUs (AMD EPYC, Intel Xeon).", "single points of a free atom or molecule in VASP, in several spin states (r²SCAN), 9 runs (1 to 4 atoms): 45 to 96 s each on 16 vCPUs (AMD EPYC, Intel Xeon).", "a leg of a r²SCAN trajectory in VASP, 32 runs (80 atoms): 661 to 4,978 s each on 32 vCPUs (AMD EPYC, Intel Xeon).", "single points in VASP (r²SCAN, r²SCAN+rVV10, PBEsol, RPBE), 2 runs (79 to 80 atoms): 199 to 1,064 s each on 32 vCPUs (AMD EPYC).", "single points of a free atom or molecule in VASP, in several spin states (r²SCAN, r²SCAN+rVV10, PBEsol, RPBE) (1 atoms): 59 s on 16 vCPUs (AMD EPYC).", "r²SCAN single point in VASP, with Bader's charges by critic2 (80 atoms): 146 s on 32 vCPUs (AMD EPYC).", "single points in VASP (r²SCAN, HSE06), 2 runs (79 to 80 atoms): 1,131 to 2,244 s each on 32 vCPUs (Intel Xeon).", "single points of a free atom or molecule in VASP, in several spin states (r²SCAN, HSE06) (1 atoms): 47 s on 16 vCPUs (AMD EPYC)."]}